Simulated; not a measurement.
{"material": "perovskite SrTiO₃, as a (111) film at −2% biaxial strain", "wanted": "its permittivity, soft modes and gap, as a capacitor's dielectric", "series": ["perovskite SrTiO₃, as a (hkl) film at −2% biaxial strain: the film's plane changes", "perovskite SrTiO₃, as a (111) film under biaxial strain: the strain changes", "perovskite ATiO₃, as a (111) film at −2% biaxial strain: A changes", "perovskite SrMO₃, as a (111) film at −2% biaxial strain: M changes"], "method": "Plane-wave PAW DFT in VASP 6.6.1 (a patched build, r10), at 0 K and without spin, in a neutral periodic cell, Sr₄Ti₄O₁₂. It has a cutoff of 600 eV, mostly the GW potentials, a correction for Pulay stress, and 16 k-points, moved a quarter of a step off Γ. The learned potential PET-MAD searched for distortions from 33 shaken starts, and PBEsol relaxed its lowest minimum. Each functional relaxed the atoms and the lattice itself, and went on downhill wherever a vibration at Γ was unstable, alone or with a strain, whose stiffness was taken from the learned potential. So only distortions with this cell's period were tried. The film is a bulk cell with no surfaces, which can stretch and shear out of its plane. Its strain is counted from the stress-free cell's lattice in the same functional, made cubic at its own volume, and is positive in tension. Force constants are by central differences: along all 57 directions in PBEsol, and along the soft and polar ones (12 in r²SCAN+rVV10 and 13 in the LDA) in the others, with PBEsol's between the rest. Optical permittivities and Born charges are by perturbation theory, which VASP doesn't have for meta-GGAs. So each permittivity that is labelled r²SCAN+rVV10 has that functional's structure and forces, but PBEsol's optical part and Born charges on that structure. For fields of 1 MV/cm, the atoms are relaxed at fixed strain under the field's forces on their zero-field Born charges, with the symmetry that the field leaves. Gaps are on a finer mesh through Γ. A hybrid's is for the r²SCAN+rVV10 structure, as PBEsol's gap there plus the hybrid's change from it on a coarse mesh. The dielectric-dependent hybrid is PBE0 with its share of exact exchange set to 1 over PBEsol's mean optical permittivity there.", "definitions": "Permittivities are relative and at fixed strain, for one domain with classical ions at 0 K, and have no part from moving walls, hopping defects or carriers. a, b and c are the conventional axes of the ideal perovskite structure, as this cell deforms them. Where it shears them, values along a, b and c are along the three perpendicular directions that lie nearest to them. A mean is a third of the trace. A numerical range is for every force constant being 0.1 eV/Å² stiffer or softer, and a permittivity is given as over a value where a direction that carries a dipole is too flat to resolve. The permittivity between two fields is the change in electric displacement over the change in field, each applied to the relaxed cell. An axis's soft mode is the lowest transverse vibration that gives at least a tenth of the ions' permittivity along it, or else the one that gives most. Where several give about a tenth, a slight change in the forces can change which that is. Even with no strain, a film's plane can split equal vibrations, and so their share. A negative frequency is an imaginary one. A polar distortion is one that allows a polarisation which the ions on their ideal sites wouldn't, and may be only a dopant's off-centring. Shifts are from the nearest ideal sites, less the anions' mean shift. Their polarisation has no part from the electrons, and includes that of the atoms that move around a dopant or vacancy, which isn't ferroelectricity. Space groups hold within 0.012 Å, and coordinations are Hoppe's effective ones. A cell's framework is the bonds of the cations on Ti's sites, up to 1.3 times each one's mean length. The cell counts as its phase while it keeps most of the ideal framework's bonds, gains few others, and keeps roughly its shape, so it may be tilted, distorted, or rebuilt around a dopant.", "known_errors": ["Against measurements, where the first method is judged by marks that were set beforehand. In these checks alone, a cell with any polar distortion counts as having a 1/ε of 0, since none of the measured crystals is ferroelectric.", "1/ε of titanates and KTaO₃ at room temperature, in r²SCAN+rVV10, PBEsol and the LDA: 5 values are off by a mean 46%, 61% and 32%, or with signs −43%, −61% and −12% (mark 20%). That misses. Scored again afterwards, with each polar cell's own permittivity: 5 values are off by a mean 36%, 42% and 32%, or with signs −33%, −41% and −12%.", "1/ε of rutile, titanates and BaZrO₃ under 50 K, in r²SCAN+rVV10, PBEsol and the LDA: 6 values are off by a mean 32%, 49% and 31%, or with signs −27%, −49% and −2.7% (mark 20%). That misses.", "1/ε between undoped oxides or their axes, in r²SCAN+rVV10, PBEsol and the LDA: 20 changes are off by 23%, 24% and 26% of their mean size (mark 50%); the sign is right in 20, 20 and 20 of 20 (mark 80%). That passes. Scored again afterwards, with each polar cell's own permittivity: 20 changes are off by 24%, 26% and 26% of their mean size; the sign is right in 20, 19 and 20 of 20.", "Whether a crystal, alloy or strained film is ferroelectric when cold, in r²SCAN+rVV10, PBEsol and the LDA: it's right in 17, 15 and 17 of 19 (mark 80%). That passes.", "Anatase's soft mode under strain, with no measurement on strained rutile, in r²SCAN+rVV10, PBEsol and the LDA: 3 changes are off by 113%, 121% and 62% of their mean size (mark 50%); the sign is right in 3, 3 and 3 of 3 (mark 100%). That misses.", "SrTiO₃'s permittivity between ±1 MV/cm at room temperature, from a fit that is probably extrapolated, and which of two directions in rutile a field lowers more, in r²SCAN+rVV10, PBEsol and the LDA: 1 value is off by 39%, 54% and 17%, or with signs 39%, 54% and 17% (mark 30%); the sign is right in 1, 1 and 1 of 1 (mark 100%). That misses.", "Undoped oxides' soft modes at room temperature, in r²SCAN+rVV10, PBEsol and the LDA: 11 values are off by a mean 17%, 27% and 15%, or with signs −14%, −27% and −9% (mark 15%). That misses.", "Lattice constants from rutile to RuO₂, IrO₂ and SnO₂, in r²SCAN+rVV10, PBEsol and the LDA: 6 changes are off by 10%, 17% and 16% of their mean size (mark 20%); the sign is right in 6, 6 and 6 of 6 (mark 100%). That passes.", "Undoped oxides' lattice constants at room temperature, in r²SCAN+rVV10, PBEsol and the LDA: 12 values are off by a mean 0.2%, 0.3% and 1.2%, or with signs −0.2%, −0.3% and −1.2% (mark 0.5%). That passes.", "Undoped oxides' optical permittivity, which for the first method is PBEsol's on its structure, in r²SCAN+rVV10, PBEsol and the LDA: 7 values are off by a mean 15%, 16% and 15%, or with signs 15%, 16% and 15% (mark 10%). That misses.", "Undoped oxides' gaps, mostly optical ones, in HSE06, the dielectric-dependent hybrid, r²SCAN+rVV10, PBEsol and the LDA: 18 values are off by a mean 8%, 6%, 29%, 42% and 40%, or with signs −2.6%, 3.0%, −29%, −42% and −40% (mark 10%); 11 changes are off by 38%, 20%, 38%, 48% and 43% of their mean size (mark 50%); the sign is right in 10, 11, 10, 9 and 10 of 11 (mark 80%). That passes.", "Undoped SrTiO₃ is slightly ferroelectric here in r²SCAN+rVV10 and PBEsol, but not in the LDA, so a change that undoes this can raise its permittivity. The real crystal isn't polar even when cold, because of its ions' quantum motion, which is left out here.", "A ferroelectric cell's permittivity is that of one frozen domain. So a dopant or strain that makes it more polar can lower it here, and yet raise it at room temperature, by bringing the Curie point nearer. No such permittivity has a check against measurements.", "A finer k-mesh moved a soft mode's force constant by up to 0.1 eV/Å² in rutile, anatase and SrTiO₃, which is about 3% of a permittivity of 100, and 30% of one of 1,000. Equivalent axes can differ by as much. Four cases were repeated whole on finer meshes, which moved their gaps by under 1%.", "In the first 63 repeats in Quantum ESPRESSO, with other potentials, PBEsol's 1/ε differed by a median 3%. Soft crystals differed more: KTaO₃'s permittivity was about 330 here and 2,500 there, and BaO's 109 and 75.", "The learned potential slightly favours polar forms. Of the first 135 cells that were searched again from another seed, two ended lower, by 1 and 4 meV per formula unit. "], "doubts": ["Some of these results are doubtful; see the notes after them."], "static_permittivity_normal_to_the_film": {"r²SCAN+rVV10": 454, "PBEsol": 900, "LDA": 223}, "static_permittivity_along_a_b_c": {"r²SCAN+rVV10": [304, 297, 276], "PBEsol": [620, 590, 450], "LDA": [194, 195, 181]}, "mean_static_permittivity": {"r²SCAN+rVV10": 292, "PBEsol": 560, "LDA": 190}, "principal_static_permittivities": {"r²SCAN+rVV10": [195, 225, 458], "PBEsol": [295, 415, 960], "LDA": [150, 186, 234]}, "optical_permittivity_along_a_b_c": {"PBEsol on the r²SCAN+rVV10 structure": [6.29, 6.3, 6.28], "PBEsol": [6.29, 6.3, 6.29], "LDA": [6.3, 6.32, 6.3]}, "normal to the film": {"static_permittivity's_numerical_range": {"r²SCAN+rVV10": [393, 540], "PBEsol": [680, 1370], "LDA": [207, 242]}, "permittivity_between_fields_of_±1_MV_per_cm": {"r²SCAN+rVV10": 223, "PBEsol": 252, "LDA": 175}, "polarisation_gained_in_each_field_uC_per_cm2": {"r²SCAN+rVV10": [19.66, 19.66], "PBEsol": [22.24, 22.24], "LDA": [15.43, 15.43]}, "energy_stored_in_each_field_J_per_cm3": {"r²SCAN+rVV10": [7.32, 7.32], "PBEsol": [7.36, 7.36], "LDA": [6.9, 6.9]}}, "soft_mode_along_a_b_c_per_cm": {"r²SCAN+rVV10": [77, 77, 77], "PBEsol": [52, 52, 52], "LDA": [105, 105, 118]}, "its_share_of_the_ions'_permittivity": {"r²SCAN+rVV10": [0.65, 0.55, 0.35], "PBEsol": [0.77, 0.67, 0.17], "LDA": [0.59, 0.58, 0.81]}, "the_cell's_lowest_and_highest_optical_vibration_per_cm": {"PBEsol": [42, 845]}, "gap_eV": {"r²SCAN+rVV10": 2.36, "PBEsol": 1.98, "LDA": 1.99, "HSE06": 3.48, "dielectric-dependent hybrid": 3.39}, "dielectric-dependent_hybrid's_share_of_exact_exchange": 0.159, "space_group": {"r²SCAN+rVV10": "P-1", "PBEsol": "P-1", "LDA": "P-1"}, "a_b_c_A": {"r²SCAN+rVV10": [3.855, 3.864, 3.868], "PBEsol": [3.848, 3.859, 3.866], "LDA": [3.81, 3.824, 3.833]}, "angles_deg": {"r²SCAN+rVV10": [88.6, 88.8, 88.8], "PBEsol": [88.6, 88.8, 88.9], "LDA": [88.5, 88.7, 88.8]}, "volume_per_formula_unit_A3": {"r²SCAN+rVV10": 57.57, "PBEsol": 57.36, "LDA": 55.8}, "mean_polar_shift_of_Ti_along_a_b_c_A": {"r²SCAN+rVV10": [0.0, 0.0, 0.0], "PBEsol": [0.0, 0.0, 0.0], "LDA": [0.0, 0.0, 0.0]}, "mean_angle_at_the_anions_that_join_octahedra_deg": {"r²SCAN+rVV10": 171.3, "PBEsol": 169.6, "LDA": 168.7}, "as_a_film": {"normal_along_a_b_c": [0.58, 0.58, 0.58], "mean_stress_in_the_plane_GPa": {"r²SCAN+rVV10": -7.9, "PBEsol": -7.1, "LDA": -7.9}, "energy_over_the_stress-free_cell_meV_per_formula_unit": {"r²SCAN+rVV10": 55.1, "PBEsol": 48.8, "LDA": 53.8}}, "what_explains_them_in_r²SCAN+rVV10": {"by_element": {"Sr": {"mean_bond_A": 2.706, "shortest_bond_A": 2.583, "coordination": 11.4, "largest_shift_A": 0.01, "mean_PBEsol_born_charge_along_a_b_c_e": [2.52, 2.54, 2.56]}, "Ti": {"mean_bond_A": 1.937, "shortest_bond_A": 1.932, "coordination": 6.0, "largest_shift_A": 0.0, "mean_PBEsol_born_charge_along_a_b_c_e": [7.26, 7.27, 7.26]}, "O": {"largest_shift_A": 0.18, "mean_PBEsol_born_charge_along_a_b_c_e": [-3.26, -3.27, -3.27]}}, "framework's_bonds": {"ideal": 24, "lost": 0, "new": 0}, "valence_edge": {"over_the_mean_potential_at_the_oxygen_cores_eV": 122.18, "elements'_shares": {"O": 0.97}}, "conduction_edge": {"over_the_mean_potential_at_the_oxygen_cores_eV": 124.54, "elements'_shares": {"Ti": 0.93}}}, "changes": {"from": "perovskite SrTiO₃, as a (111) film at 0% biaxial strain", "1000 over the static permittivity normal to the film": {"r²SCAN+rVV10": -0.8, "PBEsol": -5.1, "LDA": 3.0, "methods_agree_on_the_sign": "no"}, "1000 over the mean static permittivity": {"r²SCAN+rVV10": 1.9, "PBEsol": -1.5, "LDA": 4.2, "methods_agree_on_the_sign": "no", "note": "In r²SCAN+rVV10 this change is only an estimate, since a direction in the cell that it's compared with is too flat to resolve. With a force constant of 0.02 eV/Å² there, 1000 over that cell's permittivity is 1.5, but it could be from 0 to 2.5."}, "the permittivity between fields of ±1 MV/cm normal to the film": {"r²SCAN+rVV10": -79.0, "PBEsol": -88.0, "LDA": -87.0, "methods_agree_on_the_sign": "yes"}, "the gap, in eV": {"r²SCAN+rVV10": -0.03, "PBEsol": -0.13, "LDA": 0.02, "HSE06": -0.03, "dielectric-dependent hybrid": -0.04, "methods_agree_on_the_sign": "too close to tell"}}, "r²SCAN+rVV10_structure": {"cell_A": [[3.889, 3.907, 0.097], [3.819, -3.819, 0.0], [-0.07, -0.088, -7.736]], "fractional_positions": {"Sr": "0.0008 0.0014 0.5001; 0.9992 0.9986 0.9999; 0.4992 0.4986 0.4999; 0.5008 0.5014 0.0001", "Ti": "0.0000 0.5000 0.7500; 0.0000 0.5000 0.2500; 0.5000 0.0000 0.7500; 0.5000 0.0000 0.2500", "O": "0.0125 0.5169 0.5001; 0.9875 0.4831 0.9999; 0.2680 0.2683 0.7472; 0.4875 0.9831 0.4999; 0.2320 0.2317 0.2528; 0.5125 0.0169 0.0001; 0.2321 0.7683 0.7647; 0.2679 0.7317 0.2353; 0.7679 0.2317 0.7353; 0.7320 0.7317 0.7528; 0.7321 0.2683 0.2647; 0.7680 0.7683 0.2472"}}, "notes_on_the_results": {"doubts": ["In PBEsol a vibration that carries a dipole is so soft that the static permittivity normal to the film is uncertain by more than 20%.", "The functionals differ more than twofold on the static permittivity normal to the film."]}, "run_times": ["a search with the learned potential PET-MAD, 2 runs (20 atoms): 80 to 157 s each on 16 vCPUs (AMD EPYC, Intel Xeon).", "PBEsol relaxation in VASP, 4 runs (20 atoms): 125 to 715 s each on 16 vCPUs (AMD EPYC).", "PBEsol forces on displaced atoms in VASP, 5 runs (20 atoms): 888 to 1,294 s each on 16 vCPUs (AMD EPYC).", "r²SCAN+rVV10 relaxation in VASP, 3 runs (20 atoms): 293 to 1,237 s each on 16 vCPUs (AMD EPYC).", "PBEsol permittivity and Born charges by perturbation theory in VASP, 3 runs (20 atoms): 632 to 1,308 s each on 16 vCPUs (AMD EPYC).", "r²SCAN+rVV10 forces on displaced atoms in VASP, 6 runs (20 atoms): 593 to 840 s each on 16 vCPUs (AMD EPYC).", "r²SCAN+rVV10 relaxation under constant forces in VASP, 2 runs (20 atoms): 494 to 1,211 s each on 16 vCPUs (AMD EPYC, Intel Xeon).", "r²SCAN+rVV10 levels on a fine mesh in VASP (20 atoms): 277 s on 16 vCPUs (Intel Xeon).", "PBEsol relaxation under constant forces in VASP (20 atoms): 579 s on 16 vCPUs (AMD EPYC).", "PBEsol levels on a fine mesh in VASP, 3 runs (20 atoms): 148 to 176 s each on 16 vCPUs (AMD EPYC).", "LDA relaxation in VASP, 2 runs (20 atoms): 207 to 856 s each on 16 vCPUs (AMD EPYC).", "LDA forces on displaced atoms in VASP, 4 runs (20 atoms): 132 to 372 s each on 16 vCPUs (AMD EPYC, Intel Xeon).", "LDA permittivity and Born charges by perturbation theory in VASP (20 atoms): 667 s on 16 vCPUs (AMD EPYC).", "LDA relaxation under constant forces in VASP (20 atoms): 185 s on 16 vCPUs (Intel Xeon).", "LDA levels on a fine mesh in VASP (20 atoms): 186 s on 16 vCPUs (Intel Xeon).", "HSE06 single point in VASP, 2 runs (20 atoms): 371 to 692 s each on 32 vCPUs (AMD EPYC).", "dielectric-dependent hybrid single point in VASP (20 atoms): 380 s on 32 vCPUs (Intel Xeon)."]}